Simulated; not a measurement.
{"formula": "BiFeO(AsO4)", "space_group": "P-1", "property": "band gap and magnetic moments under pressure", "method": {"name": "r²SCAN+U (U = 2.5 eV on Fe), from cells of slightly less and more volume with the shape and atoms relaxed, at 0 K", "program": "dft", "known_error": "In our tests of r²SCAN on nine mostly stiff crystals without moments, the gap's dE/d ln V was on average 1.0 eV from the measured one and its dE/dP 7 meV per GPa, though a soft crystal's error per GPa can be many times that, and those tests say nothing of a magnet's slopes."}, "notes": ["The slopes leave out spin–orbit coupling, which can change them.", "The remaining notes are on the crystal's structure and ground state.", "In our tests on oxides, the gap in r²SCAN with a U missed measured ones by 0.5 eV on average, and was about as often too wide as too narrow.", "With spin–orbit coupling a gap in r²SCAN+U is usually too narrow, so it needn't be nearer the real one than the gap without.", "r²SCAN+U can choose the wrong magnetic order, or give one to a crystal that really has none."], "caution": "Some of these results are doubtful; see the notes after them.", "values": {"gap_slope_with_pressure_meV_per_GPa": -3.5, "gap_slope_with_log_volume_eV": 0.23, "least_direct_gap_slope_with_log_volume_eV": 0.13, "log_moment_slope_with_log_volume": 0.03, "hydrostatic_bulk_modulus_GPa": 65.1}, "structure": {"cell": {"a": 5.256, "b": 6.878, "c": 6.938, "alpha": 109.02, "beta": 96.73, "gamma": 109.12}, "sites": [["Bi", "2i", 0.0846, 0.0211, 0.2571], ["Fe", "2i", 0.3282, 0.7241, 0.8684], ["As", "2i", 0.3521, 0.6171, 0.3183], ["O", "2i", 0.089, 0.3732, 0.278], ["O", "2i", 0.2297, 0.7276, 0.1597], ["O", "2i", 0.2703, 0.0538, 0.0091], ["O", "2i", 0.3573, 0.4102, 0.7393], ["O", "2i", 0.429, 0.7906, 0.5756]], "relaxed_in": "r²SCAN+U (U = 2.5 eV on Fe)", "starting_structure": "a calculated one from the Open Quantum Materials Database"}, "ground_state": {"method": "r²SCAN+U", "program": "dft", "energy_above_hull_meV_per_atom": 12, "band_gap_eV": 2.27, "band_gap_with_spin_orbit_eV": 2.02, "magnetic_order": "antiferromagnetic"}, "notes_on_the_results": {"notes": ["With 2% less and more volume (steps of 0.02 in ln V), and the shape and atoms relaxed, in the same magnetic order, the pressure changes by +1.40 and −1.21 GPa, which is a bulk modulus of 65.1 GPa. Each 1% of volume changes a by 0.32%, b by 0.31% and c by 0.39%, and the angles too.", "The r²SCAN+U gap changes by −3 meV when squeezed and by +6 meV when stretched, so dE/d ln V is 0.23 eV and dE/dP is −3.5 meV per GPa. The two sides differ, so that slope is rough.", "The least direct gap changes by −1 meV when squeezed and by +4 meV when stretched, so its dE/d ln V is 0.13 eV and its dE/dP is −2.0 meV per GPa. The two sides differ, so that slope is rough.", "The integral of the spin density's size, which is 0.49 μB per atom, changes by −0.06% when squeezed and by +0.06% when stretched, so d ln m/d ln V is 0.03.", "A slope of under 1 eV in the volume is within the method's error, so even its sign is unsure.", "The remaining notes are on the crystal's structure and ground state.", "The ground state's band edges weren't searched for again with spin–orbit coupling, so its gap with that may be too wide."]}, "run_times": {"this_property": ["r²SCAN+U relaxation in a fixed cell, 11 runs (32 atoms, 96 k-points, spin-polarised): from 78 s (3 steps) to 3.1 min (6 steps) on 16 vCPUs (AMD EPYC), summing to 23 min.", "r²SCAN+U single point with band energies, 3 runs (32 atoms, 96 k-points, bands at 41 k-points, spin-polarised): 62 to 70 s each on 16 vCPUs (AMD EPYC), summing to 3.2 min.", "Together these used 6.9 vCPU-hours."]}}